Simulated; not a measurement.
{"formula": "NiPd5Zn4", "space_group": "P4/mmm", "property": "plasma frequency and Fermi velocity", "method": {"name": "r²SCAN", "program": "The DFT code and BoltzTraP2 26.3.1", "known_error": "In our tests on 28 metals, its plasma frequencies missed the measured ones by 13% in the median and were mostly too high, most of all in the magnets Fe and FeSn, at 1.7 and 2.6 times the measured."}, "notes": ["BoltzTraP2 interpolated the bands from 578 irreducible k-points. The sums over the Fermi surface are at 300 K, without spin–orbit coupling. The plasma frequency is Drude's, unscreened. All electrons are taken to have one mean free path λ, which isn't calculated. Correlations that make electrons heavier are left out.", "These are the figures of the magnetic order that is given, and can change much with that order.", "The remaining notes are on the crystal's structure and ground state.", "r²SCAN can give a metal moments that are too large, or that the real one lacks, and can choose the wrong order."], "values": {"plasma_frequency_eV": 5.21, "rms_fermi_velocity_1e5_m_per_s": 6.44, "resistivity_times_mean_free_path_1e-16_ohm_m2": 13.9, "lowest_plasma_frequency_eV": 4.96, "highest_plasma_frequency_eV": 5.67, "resistivity_times_mean_free_path_along_best_axis_1e-16_ohm_m2": 11.7, "resistivity_times_mean_free_path_along_worst_axis_1e-16_ohm_m2": 15.4}, "structure": {"cell": {"a": 2.907, "c": 16.237}, "sites": [["Ni", "1a", 0, 0, 0], ["Pd", "1d", 0.5, 0.5, 0.5], ["Pd", "2h", 0.5, 0.5, 0.0963], ["Pd", "2h", 0.5, 0.5, 0.2966], ["Zn", "2g", 0, 0, 0.1944], ["Zn", "2g", 0, 0, 0.3981]], "relaxed_in": "r²SCAN", "starting_structure": "a calculated one from the Alexandria database"}, "ground_state": {"method": "r²SCAN", "program": "dft", "energy_above_hull_meV_per_atom": 36, "magnetic_order": "antiferromagnetic"}, "notes_on_the_results": {"notes": ["The plasma frequency is 4.96 eV in the ab plane and 5.67 along c, with a root mean square of 5.21. On their own k-mesh, these sums have 0.34 states per eV and atom at the Fermi level.", "The resistivity times λ is 15.4 × 10⁻¹⁶ Ω m² in the ab plane and 11.7 along c, with a harmonic mean of 13.9."]}, "run_times": {"this_property": ["r²SCAN single point with band energies, 11 runs (20 atoms, 400 k-points, spin-polarised): from 46 s (bands at 42 k-points) to 1.9 min (bands at 289 k-points) on 16 vCPUs (AMD EPYC), summing to 15 min.", "BoltzTraP2, band interpolation and Boltzmann transport, 4 runs (20 atoms, 38 bands): from 11 s (42 irreducible k-points) to 21 s (578 irreducible k-points) on 4 vCPUs (Intel Xeon), summing to 66 s.", "Together these used 4.1 vCPU-hours."]}}